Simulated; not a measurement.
{"formula": "SrMgBiF", "space_group": "P4/nmm", "property": "Bader charges", "method": {"name": "r²SCAN+rVV10, with Bader's analysis of the density", "program": "our DFT code", "known_error": "In our tests on over 100 crystals, our DFT code's and VASP's mean charges of an element differed by 0.01 e in the median, and by about 0.3 e at most, in perchlorates, where our DFT code's match a calculation with all the electrons."}, "notes": ["A Bader charge is not an oxidation state: in a salt it's usually smaller, and in an alloy it also counts how the atoms share the space.", "Our own script averages the atoms' charges, and gives any maximum of the density on a bond between two like atoms of a non-metal or metalloid to those atoms.", "The values leave out spin–orbit coupling.", "The remaining notes are on the crystal's structure and ground state.", "Without spin–orbit coupling, the gap in r²SCAN+rVV10 of a compound of Pb, Bi or Po can be far wider than the real one, as it is in PbTe and Bi₂Te₃.", "With spin–orbit coupling a gap in r²SCAN+rVV10 is usually too narrow, so it needn't be nearer the real one than the gap without."], "structure": {"origin_choice": 2, "cell": {"a": 4.508, "c": 9.441}, "sites": [["Sr", "2c", 0.25, 0.25, 0.3763], ["Mg", "2a", 0.75, 0.25, 0], ["Bi", "2c", 0.25, 0.25, 0.8041], ["F", "2b", 0.75, 0.25, 0.5]], "relaxed_in": "r²SCAN+rVV10", "starting_structure": "a calculated one from the Alexandria database"}, "values": {"mean_charges_e": {"Sr": 1.6, "Mg": 1.52, "Bi": -2.23, "F": -0.9}, "mean_basin_volumes_Å3": {"Sr": 18.9, "Mg": 7.5, "Bi": 54.6, "F": 14.9}}, "ground_state": {"method": "r²SCAN+rVV10", "program": "our DFT code", "energy_above_hull_meV_per_atom": 14, "magnetic_order": "none"}, "run_times": {"this_property": ["Our DFT code, r²SCAN+rVV10 single point with Bader charges (8 atoms, 192 k-points): 16 s on 4 vCPUs (AMD EPYC)."]}}